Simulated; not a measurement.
{"formula": "Sb4(P2Se6)3", "space_group": "P2_1/c", "property": "point defect", "of": {"defect": "P vacancy", "site": ["P", "4e", 0.2472, 0.6491, 0.6856]}, "method": {"name": "HSE06 supercell at one k-point, with the atoms held where r²SCAN+rVV10 left them after a search in PBEsol, and corrected for its size", "program": "VASP 6.6.1, with our DFT code for the band gap and the permittivities, and pydefect 0.10.1 for the correction", "known_error": "This sort of defect wasn't checked systematically, but donors' levels deeper than 0.1 eV were 0.3 eV from measured ones on average, and anion vacancies' 0.5 eV."}, "notes": ["Charges from +3 to −1 were calculated, in a supercell of 112 atoms whose images lie 12.1 Å apart. There, at one mean-value k-point, away from Γ, VASP relaxed 16 defect structures with PBEsol, and then, with r²SCAN+rVV10, the best at each charge that the defect held. A relaxation stops, often at its first step in the second functional, once it is predicted to gain under 4 meV more in the first or 8 meV in the second, and that gain is counted. One that runs out of steps may have up to 50 meV left. The size correction (after Kumagai and Oba) uses a static permittivity of 13 to 50 by axis. Of three sites it is on the one that is lowest at a charge of +1, by 0.04 and 0.09 eV in PBEsol. Its other charges were started only there, and on another site its levels may differ.", "Only the nearest neighbours are listed, so longer bonds may be left out.", "The remaining notes are on the crystal's structure and ground state.", "The gap in r²SCAN+rVV10 is typically 20 to 30% too narrow, by our tests."], "values": {"host_band_gap_eV": 2.07, "stable_charges": [1, -1], "transition_levels": [{"charges": "+1/-1", "above_valence_band_eV": 1.21, "below_conduction_band_eV": 0.86}]}, "structure": {"cell": {"a": 9.553, "b": 7.49, "c": 22.884, "beta": 113.64}, "sites": [["Sb", "4e", 0.0531, 0.0906, 0.343], ["Sb", "4e", 0.3896, 0.2129, 0.6422], ["P", "4e", 0.0752, 0.0704, 0.1439], ["P", "4e", 0.2472, 0.6491, 0.6856], ["P", "4e", 0.4229, 0.5477, 0.9513], ["Se", "4e", 0.1255, 0.1526, 0.0608], ["Se", "4e", 0.1483, 0.0537, 0.8811], ["Se", "4e", 0.1491, 0.2258, 0.7176], ["Se", "4e", 0.1578, 0.6498, 0.1077], ["Se", "4e", 0.1985, 0.5766, 0.9575], ["Se", "4e", 0.2242, 0.7487, 0.2698], ["Se", "4e", 0.4327, 0.1423, 0.3829], ["Se", "4e", 0.4739, 0.5356, 0.7025], ["Se", "4e", 0.4823, 0.1834, 0.053]], "relaxed_in": "r²SCAN+rVV10", "starting_structure": "a calculated one from the Materials Project"}, "ground_state": {"method": "r²SCAN+rVV10", "program": "our DFT code", "energy_above_hull_meV_per_atom": 0, "magnetic_order": "none"}, "notes_on_the_results": {"notes": ["VASP then ran HSE06 on four of the defect's structures and on the perfect cell, with the atoms held. Those are the states that were stable in r²SCAN or might become so, and the hybrid hasn't tested any other charge. The valence-band top is the perfect cell's highest level, moved by r²SCAN's step from its k-point to the true top, and the gap of 2.1 eV is HSE06's by our DFT code. These values leave out spin–orbit coupling, which narrows the ground state's gap by 0.04 eV.", "As the Fermi level rises through the gap, the defect's charge goes from +1 to −1. (+1/−1) lies 1.21 eV above the valence-band top and 0.86 eV below the conduction-band bottom. It takes more than one electron at once (negative U), and there the charge 0 lies 0.30 eV higher.", "Counting from the valence-band top, the study from r²SCAN+rVV10's energies, in the same gap, has (+1/−1) at 1.08 eV.", "At a charge of +1, one Se atom nearby moves 1.8 Å, into the empty site, and then has 1 P at 2.33 Å and 1 Se at 2.35 Å, and 5 atoms have between them formed 1 P–Se bond of 2.33 Å and 2 Se–Se bonds of 2.35 to 2.47 Å. At a charge of −1, one Se atom nearby moves 1.5 Å towards the site, and then has 1 Se at 2.33 Å and 1 P at 2.34 Å, and 7 atoms have between them formed 1 Se–Se bond of 2.33 Å, 1 P–Se bond of 2.34 Å and 2 Sb–Se bonds of 2.82 to 3.09 Å."]}, "run_times": {"this_property": ["Our DFT code, r²SCAN single point, 2 runs (56 atoms): 18 s (9 k-points) and 47 s (32 k-points) on 16 vCPUs (AMD EPYC).", "Our DFT code, r²SCAN single point with band energies, 4 runs (56 atoms): from 33 s (18 k-points, bands at 4 k-points) to 1.9 min (9 k-points, bands at 32 k-points) on 16 vCPUs, summing to 4.7 min.", "Our DFT code, HSE06 single point with band energies (56 atoms, 4 k-points, bands at 3 k-points): 2.7 h on 32 vCPUs (AMD EPYC).", "Our DFT code, r²SCAN DFPT Γ-point phonons, permittivity and Born charges with their ground state (56 atoms, 12 k-points, 24-point k-mesh for the density and further k-points of its own for the field's response): 22 min on 16 vCPUs (AMD EPYC).", "Our DFT code, r²SCAN DFPT Γ-point phonons with their ground state (56 atoms, 40 k-points): 34 min on 16 vCPUs (AMD EPYC).", "pydefect, finite-size charge corrections, 37 runs: 2 to 13 s each on 4 vCPUs, summing to 2.5 min.", "Its runs, timed or not, include those on the perfect crystal, and the semilocal search for the defect's structures."]}}